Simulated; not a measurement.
{"formula": "Rh2CuSn", "space_group": "Fm-3m", "property": "relaxed structure and formation energy", "method": {"name": "r²SCAN", "program": "dft", "known_error": "On alloys and other crystals with few anions or none in our tests, it missed measured formation enthalpies by 0.05 eV per atom and volumes by 1.5% on average."}, "notes": ["A learned potential took the relaxation's first steps, and DFT finished it. No distortion of lower symmetry was looked for, except any that an order of spins or orbitals brings, so the crystal may be unstable against one.", "The values with spin–orbit coupling rest on a further run, with no atom moved. All the others leave it out.", "The hull is built from a list of measured and predicted phases of these elements, in the same method. Most of those were relaxed by a learned potential and then loosely by DFT, which in a few left the potential's cell as it was.", "In our tests the cohesive energies of 22 transition metals missed by 0.4 eV per atom on average, and a compound carries its elements' errors in proportion.", "The states at the Fermi level are averaged over about 0.1 eV.", "The formation energy is relative to fcc Rh, fcc Cu and grey Sn.", "Our list of phases has no other structure of this formula, so none was compared.", "r²SCAN puts grey tin, the reference for Sn, about 0.1 eV per atom too far below white tin, the metal (against the real difference in Mehl et al., arXiv:2010.07168). So a metal's formation energy can be about 0.1 eV too high for each Sn atom, as our fit to measured intermetallics also finds, with a wide scatter. That changes its energy above the hull only where elemental Sn is a competing phase."], "values": {"formation_energy_eV_per_atom": -0.368, "energy_above_hull_meV_per_atom": 0, "cohesive_energy_eV_per_atom": 4.88, "band_gap_eV": 0.0, "states_at_fermi_level_per_eV_per_atom": 0.39, "unenhanced_sommerfeld_coefficient_mJ_per_K2_per_mol_of_atoms": 0.92, "density_g_per_cm3": 11.06, "volume_Å3_per_atom": 14.56, "magnetic_order": "none", "formation_energy_with_spin_orbit_eV_per_atom": -0.364, "band_gap_with_spin_orbit_eV": 0.0, "states_at_fermi_level_with_spin_orbit_per_eV_per_atom": 0.39, "dimensions_of_bonding": 3, "is_polar": false, "nearest_neighbours_Å": {"Rh–Cu": 2.66, "Rh–Sn": 2.66}, "neighbours": {"Rh": "4 Cu at 2.66 Å, 4 Sn at 2.66 Å and 6 Rh at 3.08 Å", "Cu": "8 Rh at 2.66 Å and 6 Sn at 3.08 Å", "Sn": "8 Rh at 2.66 Å and 6 Cu at 3.08 Å"}, "lowest_mixture_of_other_formulas": [{"formula": "Rh2Sn", "space_group": "Pnma", "share_of_atoms": 0.75, "formation_energy_eV_per_atom": -0.373, "structure_is_from": "the Materials Project"}, {"formula": "Cu", "share_of_atoms": 0.25}], "energy_above_that_mixture_meV_per_atom": -88}, "measured": ["Measured at an unlisted temperature: a = 6.146 Å (Suits, Solid State Communications 18, 423, 1976; COD 1525353). The relaxed volume is 0.4% larger.", "Measured: volume 14.51 Å³/atom (diffraction)."], "structure": {"cell": {"a": 6.154}, "sites": [["Rh", "8c", 0.25, 0.25, 0.25], ["Cu", "4a", 0, 0, 0], ["Sn", "4b", 0.5, 0.5, 0.5]], "relaxed_in": "r²SCAN", "before_relaxation": {"source": "a measured one from the Crystallography Open Database", "space_group": "Fm-3m", "cell": {"a": 6.146}, "sites": [["Rh", "8c", 0.25, 0.25, 0.25], ["Cu", "4a", 0, 0, 0], ["Sn", "4b", 0.5, 0.5, 0.5]]}}, "notes_on_the_results": {"notes": ["The relaxed crystal is itself among the listed phases, one from the Materials Project, and the Materials Project or the COD lists a sample in its space group.", "No lower state came from starting with parallel spins."]}, "run_times": {"relaxation_and_ground_state": ["r²SCAN single point, 4 runs (4 atoms): from 1 s (8×8×8 k-mesh, light settings) to 9 s (8×8×8 k-mesh, spin-polarised, light settings) on 4 vCPUs, summing to 22 s.", "r²SCAN relaxation, 2 runs (4 atoms, 4 steps): 11 s (9×9×9 k-mesh) and 38 s (15×15×15 k-mesh) on 4 vCPUs (Intel Xeon).", "r²SCAN single point with band energies (4 atoms, 9×9×9 k-mesh, bands at 132 k-points): 3 s on 4 vCPUs (AMD EPYC).", "r²SCAN single point with density of states (4 atoms, 13×13×13 k-mesh): 4 s on 4 vCPUs (AMD EPYC).", "r²SCAN+SOC single point with density of states (4 atoms, 13×13×13 k-mesh): 15 s on 16 vCPUs (Intel Xeon).", "Together these used 9.2 vCPU-minutes."]}}